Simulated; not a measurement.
{"formula": "SrScInBr6", "space_group": "P-31c", "property": "spin–orbit splittings at the band edges", "method": {"name": "r²SCAN with spin–orbit coupling", "program": "dft", "known_error": "In our tests on 11 semiconductors with no atom heavier than tellurium, r²SCAN's split-off energies were typically 5% under the measured ones (in Carrier and Wei, arXiv:cond-mat/0403409), while its gaps are usually too narrow, and its spin splittings have had only one test against measurement (Sakano et al., arXiv:1205.3005)."}, "notes": ["The bands, and so the gap, were made self-consistent with spin–orbit coupling, with no atom moved.", "The crystal has an inversion, which with time reversal keeps every level twofold, so no band's spins are split.", "The remaining notes are on the crystal's structure and ground state.", "The gap of a halide in r²SCAN+rVV10 is typically 25 to 35% too narrow, by our tests."], "values": {"r²SCAN_gap_without_the_coupling_eV": 2.23, "r²SCAN_gap_with_the_coupling_eV": 2.22, "valence_top_at": "Γ", "conduction_bottom_at": "M", "valence_spin_splitting_meV": 0, "valence_spin_splitting_coefficient_α_eV_Å": 0, "conduction_spin_splitting_meV": 0, "conduction_spin_splitting_coefficient_α_eV_Å": 0}, "structure": {"cell": {"a": 7.455, "c": 13.092}, "sites": [["Sr", "2c", "1/3", "2/3", 0.25], ["Sc", "2d", "2/3", "1/3", 0.25], ["In", "2b", 0, 0, 0], ["Br", "12i", 0.0379, 0.3853, 0.6306]], "relaxed_in": "r²SCAN+rVV10", "starting_structure": "a calculated one from the Alexandria database"}, "ground_state": {"method": "r²SCAN+rVV10", "program": "dft", "energy_above_hull_meV_per_atom": 49, "magnetic_order": "none"}, "notes_on_the_results": {"notes": ["Without the coupling, neither edge is a threefold level that lies clear of the other bands, so no split-off energy is given."]}, "run_times": {"this_property": ["r²SCAN single point, 2 runs (18 atoms): 22 s (18 k-points) and 32 s (75 k-points) on 4 vCPUs (Intel Xeon).", "r²SCAN single point with band energies (18 atoms, 18 k-points, bands at 25 k-points): 21 s on 16 vCPUs (Intel Xeon).", "r²SCAN single point with band energies (18 atoms, 18 k-points, bands at 9 k-points): 31 s on 4 vCPUs (Intel Xeon).", "r²SCAN+SOC single point with band energies (18 atoms, 18 k-points, with a search for the band edges over many further k-points): 8 s on 16 vCPUs (AMD EPYC).", "Together these used 13 vCPU-minutes."]}}